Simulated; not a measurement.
{"formula": "SI2O6", "space_group": "C2/c", "property": "surface energy and band edges", "of": {"face": "(0 0 1)", "termination": "O, with 2 O at 0.11 Å beneath it as cut"}, "method": {"name": "r²SCAN+rVV10 on a slab, with HSE06 for the band edges that are marked so", "program": "dft", "known_error": "In our tests on ten faces, ionisation energies were on average 0.4 eV off in HSE06 and 0.8 in r²SCAN, and up to 1.1 and 1.7 too low (MgO), and seven faces' affinities 0.3 and 0.4 eV off on average, and up to 0.9 and 1.2; the surface energy is untested."}, "notes": ["Layers, chains or molecules can stay where the learned potential left them, with forces under the limit, so the outer atoms' moves are unsure.", "The cut breaks no bond between nearest neighbours.", "The slab is bare and stoichiometric. A learned potential (PET-OMat) chose its cut and starting positions, from which r²SCAN+rVV10 relaxed it, with its middle held. A reconstruction may have been missed.", "The values leave out spin–orbit coupling.", "The remaining notes are on the crystal's structure and ground state.", "The gap in r²SCAN+rVV10 is typically 20 to 30% too narrow, by our tests."], "structure": {"cell": {"a": 15.198, "b": 4.681, "c": 9.826, "beta": 125.14}, "sites": [["S", "4e", 0, 0.1852, 0.25], ["I", "8f", 0.1635, 0.2898, 0.7531], ["O", "8f", 0.0215, 0.3615, 0.1471], ["O", "8f", 0.0947, 0.0025, 0.3686], ["O", "8f", 0.2159, 0.4902, 0.1417]], "relaxed_in": "r²SCAN+rVV10", "starting_structure": "a calculated one from the Materials Project", "slab": {"atoms": 54, "thickness_A": 24.1, "surface_cell": {"a": 4.68, "b": 7.95, "gamma": 107.1}}}, "values": {"surface_energy_J_per_m2": 0.16, "cleavage_energy_meV_per_A2": 20.3, "ionisation_energy_eV": 7.4, "electron_affinity_eV": 5.19, "ionisation_energy_hse06_eV": 8.02, "electron_affinity_hse06_eV": 4.93, "gap_at_face_eV": 2.22, "tensile_surface_stress_averaged_over_directions_N_per_m": 0.1, "outer_atoms_move_out_from_slab_middle_A": {"O": 0.0}}, "ground_state": {"method": "r²SCAN+rVV10", "program": "dft", "energy_above_hull_meV_per_atom": 0, "magnetic_order": "none"}, "run_times": {"this_property": ["The learned potential PET-OMat, first guess at the structure, which DFT may not use (18 atoms): 10 s on 4 vCPUs (AMD EPYC).", "The learned potential PET-OMat, screening and relaxations of candidate slabs (at most 128 atoms, 14 faces): 10 min on 16 vCPUs (AMD EPYC).", "r²SCAN+rVV10 relaxation in a fixed cell, 2 runs (12 k-points, cell with vacuum): 23 s (54 atoms, 2 steps) and 24 s (36 atoms, 6 steps) on 16 vCPUs (AMD EPYC).", "r²SCAN+rVV10 single point, 3 runs (cell with vacuum): from 9 s (36 atoms, 6 k-points) to 19 s (54 atoms, 15 k-points) on 16 vCPUs (AMD EPYC), summing to 43 s.", "r²SCAN+rVV10 single point (18 atoms, 45 k-points): 12 s on 4 vCPUs (AMD EPYC).", "r²SCAN+rVV10 single point with band energies (54 atoms, 15 k-points, bands at 29 k-points, cell with vacuum): 39 s on 16 vCPUs (AMD EPYC).", "r²SCAN+rVV10 single point with band energies, 2 runs (18 atoms, bands at 1 k-point): 11 s (30 k-points) and 12 s (45 k-points) on 4 vCPUs (AMD EPYC).", "HSE06 single point with band energies (18 atoms, 45 k-points, bands at 5 k-points): 34 s on 16 vCPUs (AMD EPYC).", "HSE06 single point (36 atoms, 6 k-points, cell with vacuum): 28 s on 16 vCPUs (AMD EPYC).", "Together these used 3.7 vCPU-hours."]}}